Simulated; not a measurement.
{"molecule": "Sn(SH)", "what": "The cross section and rate for the ionisation of (sulfanyl)tin by electrons, with its polarisability, in the gas", "formula": "HSSn", "ligands": {"SH": "sulfanyl"}, "about": "Each species is calculated as one molecule in vacuum, in its lowest form found. Molecules are chosen to fill series, and some have never been made.", "series": ["The ions of M(SH), in the gas", "The ions of SnX, in the gas", "The ions of Sn(SH)ₙ, in the gas"], "method": {"structure": "The lowest form found of the neutral, a doublet, from starts that the learned potential OrbMol-v2 proposed. It was relaxed in ωB97X-D3(BJ), in PySCF.", "cross_section": "The binary-encounter-Bethe (BEB) model of Kim and Rudd (Phys. Rev. A 50, 3954), a formula with no fitted constant, on the binding and kinetic energies of Hartree–Fock orbitals from PySCF 2.15.1. Those are in def2-TZVP. The level with the largest share (95%) of the orbital that ωB97X-D3(BJ)'s ion lacks is moved to ωB97M-V's vertical ionisation energy, as is any that lies above that, and the others keep Hartree–Fock's energies, which are often too deep. The rates depend strongly on those levels, so they're rougher than the peak. It's the total over all the ions that a collision gives, but leaves out excitation followed by autoionisation. Orbitals of like energies are listed together. Atoms beyond Ne have that basis uncontracted, and SBKJC core potentials, after Huo and Kim (Chem. Phys. Lett. 319, 576). Ionisation from those cores is left out.", "on_G₀W₀'s_levels": "The same sum, on ωB97X-D3(BJ)'s orbitals in that basis, with their binding energies from PySCF's G₀W₀ (density-fitted, by analytic continuation), and with no level moved. Each estimates a band of the photoelectron spectrum, without spin–orbit coupling, though beyond about 20 eV a real band often breaks up into satellites. Levels that DFT puts deeper than 40 eV only keep DFT's energies, and are marked so. A level's make-up is Löwdin's, in the free atoms' orbitals. Each spin has levels of its own, which only roughly stand for the ion's multiplets.", "dipole_and_polarisability": "ωB97M-V without its VV10 term, in PySCF, with all electrons in x2c-TZVPPall and diffuse functions. The polarisability is the electronic part alone, from the dipole in small static fields."}, "checks_against_measurements": ["On 13 measured peak cross sections of main-group molecules (etchants, CO2 and halides of Si, Ga, Ge and Sn), BEB on Hartree–Fock's levels is off by a mean of 1.54 Å² (20.6%), and it misses the limits that were set beforehand (20% in values, 50% in their differences, and 85% of those with the right sign). Its mean signed error is -9.8%, and its largest is 3.71 Å². Its differences between related molecules are 38% off, and 10 of the 11 that are clearly not zero have the right sign. On those 13, BEB on G₀W₀'s levels is off by 22.7%, and misses the limits too. On 7 more (alcohols, oxides of nitrogen and C2H2), which are too few to judge, the two are off by 12.5% and 20.6%, or 16.1% and 19.5% with a rough value for SiMe4.", "The rates, and the cross sections away from the peak, aren't checked.", "On 240 measured photoelectron bands up to 20 eV, of 50 small closed-shell molecules with no metal (matched in order), G₀W₀ is off by a mean of 0.24 eV (1.6%) and at most 1.0 eV, which passes the limit of 3% that was set beforehand. On 58 measured first bands of closed shells, many with heavy atoms, G₀W₀ is off by a mean of 0.15 eV (1.3%) and at most 0.5 eV, which passes the limit of 3% that was set beforehand. Radicals' aren't checked.", "On 16 measured polarisabilities (of hydrides, halides, three metallocenes and OsO4), ωB97M-V is off by a mean of 0.31 Å³ (3.6%), which passes the limit of 6% that was set beforehand, as do its trends. It had no case like this one, so this counts as unchecked."], "vertical_ionisation_energy_eV": {"ωB97M-V": 7.05, "PBE0-D3(BJ)": 7.08, "r²SCAN-D4": 7.14, "B2GP-PLYP-D3(BJ)": 7.0, "CCSD(T)": 7.05}, "Hartree–Fock_orbitals_[binding_eV,kinetic_eV,electrons]": [[7.3, 9.1, 1, "moved to the ionisation energy"], [9.6, 13.4, 1], [10.1, 14.7, 1], [10.3, 16.3, 2], [13.4, 14.3, 1], [14.1, 15.6, 1], [15.4, 14.6, 1], [16.3, 11.8, 1], [25.8, 11.3, 2]], "BEB_cross_section_Å²": {"8 eV": 0.284, "10 eV": 0.889, "12 eV": 2.05, "15 eV": 3.66, "20 eV": 5.91, "30 eV": 8.2, "50 eV": 9.21, "70 eV": 8.87, "100 eV": 7.97, "200 eV": 5.66, "500 eV": 3.06, "1000 eV": 1.79}, "its_peak": {"eV": 50, "Å²": 9.21}, "BEB_rate_coefficient_for_Maxwellian_electrons_m³_per_s": {"kT = 2 eV": {"value": 1.1e-15, "with_the_methods'_highest_and_lowest_ionisation_energies": [1.1e-15, 1.2e-15]}, "kT = 3 eV": {"value": 5.8e-15, "with_the_methods'_highest_and_lowest_ionisation_energies": [5.6e-15, 5.9e-15]}, "kT = 5 eV": {"value": 2.5e-14, "with_the_methods'_highest_and_lowest_ionisation_energies": [2.5e-14, 2.6e-14]}, "kT = 10 eV": {"value": 9.4e-14, "with_the_methods'_highest_and_lowest_ionisation_energies": [9.3e-14, 9.4e-14]}}, "on_G₀W₀'s_levels": {"G₀W₀_levels_[binding_eV,kinetic_eV,electrons,make-up]": [[7.1, 9.4, 1, "93% Sn 5p"], [9.7, 14.5, 1, "50% S 3p, 25% Sn 5s"], [9.9, 16.0, 3, "79% S 3p"], [12.9, 15.4, 1, "50% S 3p, 20% Sn 5s"], [13.3, 16.1, 1, "50% S 3p"], [14.6, 12.8, 1, "45% Sn 5s, 39% S 3p"], [15.1, 11.3, 1, "58% Sn 5s, 30% S 3p"], [22.1, 11.4, 2, "70% S 3s"]], "BEB_cross_section_Å²": {"8 eV": 0.262, "10 eV": 0.861, "12 eV": 2.09, "15 eV": 3.8, "20 eV": 6.19, "30 eV": 8.65, "50 eV": 9.69, "70 eV": 9.32, "100 eV": 8.36, "200 eV": 5.92, "500 eV": 3.19, "1000 eV": 1.86}, "its_peak": {"eV": 50, "Å²": 9.69}, "BEB_rate_coefficient_for_Maxwellian_electrons_m³_per_s": {"kT = 2 eV": 1.1e-15, "kT = 3 eV": 6e-15, "kT = 5 eV": 2.6e-14, "kT = 10 eV": 9.8e-14}, "agreement": "Its first level, at 7.09 eV, is 1% above ωB97M-V's vertical ionisation energy without its spin–orbit shift. Its peak is 5% above that on Hartree–Fock's levels, and its rate at kT = 3 eV is 2% above theirs."}, "in_ωB97M-V": {"dipole_moment_D": 1.54, "mean_polarisability_Å³": 10.8}, "atoms_in_ωB97X-D3(BJ)_Å": "Sn 0.000 0.000 0.000; S -0.530 1.522 1.768; H 0.234 2.543 1.354", "run_times": ["ωB97X-D3(BJ) relaxations of a neutral species, with its vibrations, and its single points in four functionals and with spin–orbit coupling, and its ions at that structure, its Hartree–Fock orbitals and its dipole in small fields, in PySCF (3 atoms): 151 s on 4 vCPUs (AMD EPYC).", "ωB97X-D3(BJ) single points of a neutral and its cation, with the neutral's Hartree–Fock orbitals and G0W0 levels, in PySCF (3 atoms): 17 s on 4 vCPUs (AMD EPYC)."]}